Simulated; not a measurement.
{"formula": "CaCo6As4", "space_group": "P-6m2", "property": "Bader charges", "method": {"name": "r²SCAN, with Bader's analysis of the density", "program": "our DFT code", "known_error": "In our tests on over 100 crystals, our DFT code's and VASP's mean charges of an element differed by 0.01 e in the median, and by about 0.3 e at most, in perchlorates, where our DFT code's match a calculation with all the electrons."}, "notes": ["Sites are numbered by element in the order of the structure's list, and are given only where an element's atoms differ by 0.05 e or more.", "A Bader charge is not an oxidation state: in a salt it's usually smaller, and in an alloy it also counts how the atoms share the space.", "Our own script averages the atoms' charges, and gives any maximum of the density on a bond between two like atoms of a non-metal or metalloid to those atoms.", "Electrons between the atoms, as in an electride, count as an atom's unless the density has a maximum there.", "The remaining notes are on the crystal's structure and ground state.", "r²SCAN puts the magnetic metals Cr, Fe and Co too low in energy beside many of their compounds, so one that has been made can seem unstable, most of all where that element is among its competing phases.", "A non-collinear magnetic order, of which none was calculated, may be lower.", "r²SCAN can give a metal moments that are too large, or that the real one lacks, and can choose the wrong order."], "caution": "The crystal's structure or ground state is in some doubt; see the notes after the results.", "values": {"mean_charges_e": {"Ca": 1.33, "Co": 0.13, "As": -0.53}, "charges_of_unlike_sites_e": {"Co1": 0.21, "Co2": 0.06, "As1": -0.46, "As2": -0.56}, "mean_basin_volumes_Å3": {"Ca": 11.6, "Co": 11.4, "As": 16.5}}, "structure": {"cell": {"a": 6.801, "c": 3.649}, "sites": [["Ca", "1a", 0, 0, 0], ["Co", "3j", 0.537, 0.463, 0], ["Co", "3k", 0.2058, 0.7942, 0.5], ["As", "1c", "1/3", "2/3", 0], ["As", "3k", 0.8143, 0.1857, 0.5]], "relaxed_in": "r²SCAN", "starting_structure": "a calculated one from the Open Quantum Materials Database"}, "ground_state": {"method": "r²SCAN", "program": "our DFT code", "energy_above_hull_meV_per_atom": 57, "magnetic_order": "antiferromagnetic"}, "notes_on_the_results": {"notes": ["The remaining notes are on the crystal's structure and ground state.", "In its magnetic order, a distortion shifts atoms by up to 0.01 Å, which is averaged out in the structure that is given."]}, "run_times": {"this_property": ["Our DFT code, r²SCAN single point with Bader charges (22 atoms, 448 k-points, spin-polarised): 3.9 min on 16 vCPUs (AMD EPYC)."]}}